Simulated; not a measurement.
{"material": "ReB₂ on GaAs(110)", "family": "metallic compounds on III–V and II–VI semiconductors", "design": {"semiconductor": "GaAs", "face": "(110)", "contact": "ReB2"}, "name": "ReB₂ on GaAs(110)", "semiconductor": "GaAs", "semiconductor_face": "(110)", "contact": "ReB2", "contact_structure": "relaxed from COD 2310090", "contact_space_group": "P6_3/mmc", "spin": "none, so any magnetic order is left out", "terminating_element": null, "segregated_element": null, "method": "Periodic cells of alternating semiconductor and contact, each with two interfaces and its own orientation of the contact, which takes the strain. The learned potential PET-MAD chose each cell's endings and arrangement. Our DFT code then relaxed all but the semiconductor's middle in r²SCAN (PAW, 480 eV). A barrier joins r²SCAN's Fermi level to the bulk's HSE06 band edges through the electrostatic potential in that middle, with spin–orbit coupling in the valence edge. It and the interface energy are means of the cell's two interfaces. The interface energy is against the bulk semiconductor and the strained contact, whose strain energy is the learned potential's, at the chemical potentials given, which are in the middle of any range that is left free, and against the pure element for any added atoms. That with no reservoir has each cell at the potentials that favour it least, of those that the two crystals allow. A relaxation has settled once its forces are under 0.12 eV/Å and the next step promises under 0.03 eV, or once they are under 0.35 eV/Å and two steps have gained under 0.03 eV.", "check_against_measurements": {"summary": "This method failed its comparison with measurements on such contacts. Against 47 published barriers of cleanly laid contacts on III–V crystals, nearly all pure metals and two on an antimony-covered face, it was 0.30 eV off (root mean square), and 0.19 eV too low on average. The difference between two contacts on one crystal was 0.22 eV off, which is worse than the 0.17 eV of predicting none, though the difference between two semiconductors under one metal did beat that. These compounds, the ordered alloys and interface energies are unchecked. So these values are this method's, and aren't known to be a real contact's.", "properties": {}}, "notes": ["with one cell, the barrier is that of the arrangement found, and another search could give a different one", "arsenic's chemical potential is against its layers as r²SCAN relaxed them, which lie much further apart than in grey arsenic", "every interface is clean and at 0 K; the search lets the outer 3 to 4 Å of each crystal mix, which for a reactive metal can take up most or all of the contact, as that may be only 11 Å thick", "the search is short and can miss the lowest arrangement, and the barriers have no image lowering or band bending", "the k-mesh is shifted to leave out the zone's centre, so states at a band's very edge aren't sampled; a negative barrier means that the Fermi level lies in the band, and its size is rough", "VASP supplied the band edges' small steps from the k-mesh to the true extrema, and the spin–orbit shift"], "electron_barrier_eV": 0.45, "hole_barrier_eV": 0.78, "hse06_band_gap_eV": 1.23, "interface_energy_J_per_m2": 2.68, "interface_energy_with_no_reservoir_J_per_m2": 3.45, "values_are": "means over the cells", "cells_without_a_result": 0, "barrier_standard_error_eV": 0.14, "barrier_standard_error_is": "from the 0.14 eV by which such a contact's cells usually scatter", "chemical_potentials_against_the_elements_eV": {"Ga": -0.45, "As": -0.45, "Re": -0.69, "B": -0.34}, "cells": [{"contact_face": "(0001)", "contact_strains_percent": [-0.3, -2.4], "area_angstrom2": 113.7, "formula": "As71B128Ga71Re80", "electron_barrier_eV": 0.45, "hole_barrier_eV": 0.78, "interface_energy_J_per_m2": 2.68, "rough_electron_barriers_at_the_semiconductors_upper_and_lower_faces_from_the_field_in_its_middle_eV": [0.53, 0.37], "k_mesh": [6, 2, 1], "largest_force_eV_per_angstrom": 0.106, "relaxation_settled": true, "thickest_mixed_layer_angstrom": 0.0, "contact_atoms": 208, "contact_atoms_over_3.6_angstrom_from_the_semiconductors": 164, "structure_from_the_learned_potential": {"lattice_angstrom": [[0.0, 5.671, 0.0], [-20.049, 0.0, 0.0], [4.394, -1.485, 45.531]], "species": ["B", "B", "B", "B", "B", "B", "B", "B", "B", "B", "B", "B", "B", "B", "B", "B", "B", "B", "B", "B", "B", "B", "B", "B", "B", "B", "B", "B", "B", "B", "B", "B", "Re", "Re", "Re", "Re", "Re", "Re", "Re", "Re", "Re", "Re", "Re", "Re", "Re", "Re", "Re", "Re", "As", "As", "As", "As", "As", "As", "Ga", "Ga", "Ga", "Ga", "Ga", "Ga", "Ga", "Ga", "Ga", "As", "As", "Ga", "As", "As", "As", "As", "As", "As", "As", "As", "Ga", "Ga", "Ga", "Ga", "Ga", "Ga", "Ga", "Ga", "Ga", "Ga", "As", "As", "As", "As", "As", "Ga", "As", "Ga", "As", "Ga", "As", "Ga", "As", "Ga", "As", "Ga", "As", "Ga", "As", "Ga", "As", "Ga", "As", "Ga", "As", "Ga", "As", "Ga", "As", "Ga", "As", "Ga", "As", "Ga", "As", "Ga", "As", "Ga", "As", "Ga", "As", "Ga", "As", "Ga", "As", "Ga", "As", "Ga", "As", "Ga", "As", "Ga", "As", "Ga", "As", "Ga", "As", "Ga", "As", "Ga", "As", "Ga", "As", "Ga", "As", "Ga", "As", "Ga", "As", "Ga", "As", "Ga", "As", "Ga", "As", "As", "As", "As", "As", "As", "Ga", "Ga", "Ga", "Ga", "Ga", "Ga", "Ga", "As", "Ga", "As", "Ga", "Ga", "As", "As", "As", "Ga", "Ga", "Ga", "Ga", "Ga", "Ga", "As", "As", "As", "As", "As", "Re", "Re", "Re", "Re", "Re", "Re", "Re", "Re", "Re", "Re", "Re", "Re", "Re", "Re", "Re", "Re", "B", "B", "B", "B", "B", "B", "B", "B", "B", "B", "B", "B", "B", "B", "B", "B", "B", "B", "B", "B", "B", "B", "B", "B", "B", "B", "B", "B", "B", "B", "B", "B", "Re", "Re", "Re", "Re", "Re", "Re", "Re", "Re", "Re", "Re", "Re", "Re", "Re", "Re", "Re", "Re", "B", "B", "B", "B", "B", "B", "B", "B", "B", "B", "B", "B", "B", "B", "B", "B", "B", "B", "B", "B", "B", "B", "B", "B", "B", "B", "B", "B", "B", "B", "B", "B", "Re", "Re", "Re", "Re", "Re", "Re", "Re", "Re", "Re", "Re", "Re", "Re", "Re", "Re", "Re", "Re", "B", "B", "B", "B", "B", "B", "B", "B", "B", "B", "B", "B", "B", "B", "B", "B", "B", "B", "B", "B", "B", "B", "B", "B", "B", "B", "B", "B", "B", "B", "B", "B", "Re", "Re", "Re", "Re", "Re", "Re", "Re", "Re", "Re", "Re", "Re", "Re", "Re", "Re", "Re", "Re"], "cartesian_positions_angstrom": [[-13.388, 2.82, -18.501], [-15.899, 4.234, -18.501], [-18.412, 2.813, -18.499], [-5.881, 4.232, -18.495], [-0.86, 4.223, -18.494], [-10.894, 4.228, -18.499], [-0.861, 1.383, -18.489], [-10.9, 1.392, -18.5], [-18.402, 5.649, -18.484], [-3.368, 5.65, -18.488], [-8.386, 5.656, -18.49], [-13.401, 5.657, -18.496], [-5.879, 1.4, -18.482], [-8.392, 2.822, -18.479], [-3.367, 2.815, -18.475], [-15.901, 1.396, -18.468], [-14.233, 4.239, -17.8], [-16.752, 2.808, -17.781], [-1.709, 5.633, -17.778], [-19.249, 4.234, -17.774], [-11.729, 2.81, -17.772], [-11.754, 5.636, -17.784], [-9.228, 4.246, -17.768], [-19.252, 1.387, -17.76], [-9.245, 1.404, -17.77], [-14.246, 1.412, -17.761], [-1.7, 2.791, -17.762], [-6.72, 5.651, -17.764], [-4.217, 4.238, -17.762], [-4.213, 1.398, -17.756], [-6.72, 2.817, -17.758], [-16.73, 5.647, -17.747], [-15.872, 4.19, -16.362], [-13.397, 2.848, -16.334], [-18.385, 2.818, -16.344], [-5.891, 4.229, -16.344], [-3.369, 5.663, -16.324], [-8.379, 5.695, -16.332], [-0.86, 1.338, -16.312], [-10.898, 1.353, -16.331], [-0.851, 4.206, -16.319], [-18.372, 5.659, -16.302], [-10.864, 4.218, -16.32], [-13.424, 5.666, -16.322], [-5.917, 1.393, -16.282], [-8.411, 2.805, -16.254], [-3.357, 2.826, -16.248], [-15.916, 1.438, -16.226], [-1.576, 2.715, -14.422], [-10.23, 2.667, -14.4], [-4.258, 1.43, -14.347], [-17.821, 1.58, -14.239], [-14.109, 1.569, -14.329], [-7.483, 1.468, -14.271], [-20.002, 5.401, -14.232], [-12.105, 5.029, -14.25], [-4.495, 4.512, -14.217], [-7.327, 4.513, -14.216], [-16.243, 5.308, -14.18], [-6.09, 2.463, -12.064], [-14.044, 2.803, -12.066], [-18.048, 2.869, -12.024], [-1.946, 2.975, -11.971], [-12.092, 4.293, -11.958], [-16.029, 4.261, -11.998], [-10.023, 2.978, -11.948], [-19.982, 4.39, -11.991], [-4.122, 4.022, -11.897], [-7.904, 4.128, -11.883], [-10.036, 1.381, -10.082], [-1.974, 1.38, -10.094], [-14.065, 1.444, -10.034], [-18.021, 1.457, -10.023], [-6.005, 1.292, -9.963], [-8.017, 5.641, -9.979], [-3.994, 5.62, -10.039], [-16.043, 5.692, -9.99], [-19.99, 5.714, -9.959], [-12.08, 5.717, -9.975], [-2.004, 2.8, -8.041], [-10.031, 2.802, -8.037], [-6.003, 2.833, -8.02], [-18.036, 2.856, -7.994], [-14.04, 2.853, -8.003], [-0.002, 4.241, -8.018], [-12.027, 4.247, -8.025], [-3.985, 4.232, -8.025], [-8.035, 4.216, -8.008], [-16.039, 4.266, -8.015], [-12.029, 0.0, -6.015], [-14.034, 1.418, -6.015], [-8.019, 0.0, -6.015], [-10.024, 1.418, -6.015], [-4.01, 0.0, -6.015], [-6.015, 1.418, -6.015], [0.0, 0.0, -6.015], [-2.005, 1.418, -6.015], [-16.039, 0.0, -6.015], [-18.044, 1.418, -6.015], [-10.024, 2.835, -4.01], [-12.029, 4.253, -4.01], [-6.015, 2.835, -4.01], [-8.019, 4.253, -4.01], [-2.005, 2.835, -4.01], [-4.01, 4.253, -4.01], [-18.044, 2.835, -4.01], [0.0, 4.253, -4.01], [-14.034, 2.835, -4.01], [-16.039, 4.253, -4.01], [-8.019, 0.0, -2.005], [-10.024, 1.418, -2.005], [-4.01, 0.0, -2.005], [-6.015, 1.418, -2.005], [0.0, 0.0, -2.005], [-2.005, 1.418, -2.005], [-16.039, 0.0, -2.005], [-18.044, 1.418, -2.005], [-12.029, 0.0, -2.005], [-14.034, 1.418, -2.005], [-6.015, 2.835, 0.0], [-8.019, 4.253, 0.0], [-2.005, 2.835, 0.0], [-4.01, 4.253, 0.0], [-18.044, 2.835, 0.0], [0.0, 4.253, 0.0], [-14.034, 2.835, 0.0], [-16.039, 4.253, 0.0], [-10.024, 2.835, 0.0], [-12.029, 4.253, 0.0], [-4.01, 0.0, 2.005], [-6.015, 1.418, 2.005], [0.0, 0.0, 2.005], [-2.005, 1.418, 2.005], [-16.039, 0.0, 2.005], [-18.044, 1.418, 2.005], [-12.029, 0.0, 2.005], [-14.034, 1.418, 2.005], [-8.019, 0.0, 2.005], [-10.024, 1.418, 2.005], [-2.005, 2.835, 4.01], [-4.01, 4.253, 4.01], [-18.044, 2.835, 4.01], [0.0, 4.253, 4.01], [-14.034, 2.835, 4.01], [-16.039, 4.253, 4.01], [-10.024, 2.835, 4.01], [-12.029, 4.253, 4.01], [-6.015, 2.835, 4.01], [-8.019, 4.253, 4.01], [0.0, 0.0, 6.015], [-2.005, 1.418, 6.015], [-16.039, 0.0, 6.015], [-18.044, 1.418, 6.015], [-12.029, 0.0, 6.015], [-14.034, 1.418, 6.015], [-8.019, 0.0, 6.015], [-10.024, 1.418, 6.015], [-4.01, 0.0, 6.015], [-6.015, 1.418, 6.015], [-4.015, 4.138, 7.961], [-8.046, 4.246, 8.015], [-16.014, 4.277, 8.045], [-12.038, 4.317, 8.077], [-20.035, 4.223, 8.07], [-10.073, 2.89, 7.97], [-17.999, 2.877, 7.97], [-6.036, 2.829, 7.993], [-14.01, 2.865, 7.993], [-2.006, 2.796, 8.032], [-4.113, 5.329, 10.041], [-8.062, 5.739, 9.92], [-5.966, 1.272, 9.862], [-20.024, 5.789, 9.963], [-2.138, 1.196, 9.894], [-11.972, 5.713, 10.13], [-16.038, 5.679, 10.054], [-17.997, 1.511, 9.99], [-14.021, 1.412, 10.0], [-10.02, 1.57, 10.021], [-8.428, 5.27, 12.229], [-14.075, 2.476, 12.166], [-5.44, 1.672, 12.192], [-2.608, 1.648, 12.202], [-9.627, 2.636, 12.226], [-18.047, 2.476, 12.23], [-5.646, 4.298, 12.259], [-12.144, 4.301, 12.313], [-15.883, 4.351, 12.261], [-2.384, 4.225, 12.343], [-19.727, 5.49, 12.415], [-14.016, 4.218, 14.24], [-1.47, 5.612, 14.244], [-4.049, 4.181, 14.277], [-11.508, 2.73, 14.307], [-6.501, 5.594, 14.301], [-16.466, 2.766, 14.306], [-6.503, 2.798, 14.33], [-19.011, 1.32, 14.316], [-19.015, 4.116, 14.308], [-1.469, 2.775, 14.32], [-16.491, 5.601, 14.342], [-9.011, 1.286, 14.329], [-9.028, 4.112, 14.346], [-4.01, 1.34, 14.332], [-11.483, 5.612, 14.341], [-13.988, 1.292, 14.355], [-12.352, 4.167, 15.752], [-2.33, 4.179, 15.745], [-4.838, 2.758, 15.756], [-14.836, 2.749, 15.749], [-7.36, 4.18, 15.772], [-2.332, 1.348, 15.752], [-4.835, 5.597, 15.758], [-19.86, 5.569, 15.756], [-17.36, 4.162, 15.757], [-9.858, 2.722, 15.781], [-17.36, 1.343, 15.772], [-7.344, 1.342, 15.772], [-14.864, 5.579, 15.784], [-12.348, 1.327, 15.794], [-19.868, 2.741, 15.775], [-9.841, 5.562, 15.792], [-14.009, 4.165, 16.466], [-1.479, 5.592, 16.466], [-3.991, 4.176, 16.473], [-11.512, 2.746, 16.486], [-6.502, 5.592, 16.486], [-6.5, 2.756, 16.49], [-1.481, 2.757, 16.48], [-16.511, 2.753, 16.483], [-9.002, 1.319, 16.494], [-19.019, 1.328, 16.488], [-19.02, 4.159, 16.483], [-16.523, 5.586, 16.496], [-3.992, 1.339, 16.485], [-9.008, 4.153, 16.503], [-14.009, 1.33, 16.495], [-11.503, 5.578, 16.5], [-17.358, 1.336, 18.018], [-17.357, 4.165, 18.01], [-14.854, 5.579, 18.016], [-12.348, 1.33, 18.023], [-14.85, 2.75, 18.003], [-12.35, 4.165, 18.001], [-9.842, 5.578, 18.024], [-7.338, 1.334, 18.016], [-9.847, 2.741, 18.019], [-7.338, 4.169, 18.015], [-4.832, 5.588, 18.009], [-2.323, 1.336, 18.004], [-4.831, 2.754, 18.009], [-2.323, 4.173, 17.997], [-19.865, 5.582, 18.002], [-19.865, 2.748, 18.018], [-19.026, 1.331, 19.53], [-19.026, 4.166, 19.529], [-16.521, 5.584, 19.531], [-14.016, 1.33, 19.531], [-16.519, 2.75, 19.529], [-14.015, 4.165, 19.528], [-11.509, 5.582, 19.534], [-9.003, 1.328, 19.535], [-11.51, 2.747, 19.532], [-9.003, 4.163, 19.535], [-6.496, 5.586, 19.53], [-3.99, 1.334, 19.525], [-6.495, 2.751, 19.529], [-3.99, 4.169, 19.524], [-1.484, 5.587, 19.523], [-1.485, 2.751, 19.525], [-17.366, 1.33, 20.246], [-17.366, 4.166, 20.244], [-14.86, 5.582, 20.245], [-12.355, 1.329, 20.249], [-14.86, 2.747, 20.241], [-12.354, 4.164, 20.242], [-9.848, 5.581, 20.25], [-7.341, 1.331, 20.245], [-9.848, 2.746, 20.248], [-7.341, 4.166, 20.245], [-4.834, 5.586, 20.241], [-2.329, 1.332, 20.239], [-4.834, 2.75, 20.241], [-2.329, 4.168, 20.236], [-19.872, 5.583, 20.24], [-19.872, 2.748, 20.245], [-19.031, 1.33, 21.768], [-19.032, 4.166, 21.766], [-16.525, 5.582, 21.766], [-14.02, 1.329, 21.766], [-16.525, 2.747, 21.765], [-14.018, 4.165, 21.765], [-11.514, 5.582, 21.769], [-9.006, 1.33, 21.767], [-11.514, 2.748, 21.767], [-9.007, 4.166, 21.766], [-6.499, 5.584, 21.764], [-3.993, 1.332, 21.763], [-6.499, 2.748, 21.763], [-3.993, 4.168, 21.763], [-1.488, 5.584, 21.763], [-1.489, 2.749, 21.764], [-17.366, 1.328, 23.287], [-17.367, 4.163, 23.282], [-14.86, 5.581, 23.284], [-12.355, 1.329, 23.284], [-14.86, 2.747, 23.281], [-12.354, 4.164, 23.288], [-9.849, 5.583, 23.287], [-7.341, 1.329, 23.281], [-9.849, 2.748, 23.279], [-7.342, 4.165, 23.278], [-4.835, 5.584, 23.283], [-2.329, 1.331, 23.284], [-4.834, 2.749, 23.282], [-2.329, 4.166, 23.283], [-19.873, 5.582, 23.288], [-19.873, 2.747, 23.286], [-19.026, 1.329, 24.003], [-19.027, 4.164, 24.0], [-16.519, 5.579, 23.998], [-14.015, 1.328, 23.997], [-16.52, 2.744, 23.997], [-14.013, 4.164, 23.998], [-11.509, 5.582, 24.001], [-9.001, 1.33, 23.996], [-11.51, 2.746, 23.997], [-9.004, 4.166, 23.994], [-6.495, 5.582, 23.994], [-3.99, 1.331, 23.998], [-6.495, 2.746, 23.993], [-3.989, 4.167, 23.998], [-1.484, 5.583, 24.0], [-1.484, 2.748, 23.999], [-17.359, 1.323, 25.527], [-17.359, 4.16, 25.511], [-14.851, 5.579, 25.52], [-12.35, 1.325, 25.517], [-14.853, 2.75, 25.512], [-12.346, 4.167, 25.53], [-9.846, 5.588, 25.528], [-7.334, 1.328, 25.513], [-9.842, 2.751, 25.505], [-7.343, 4.161, 25.503], [-4.832, 5.587, 25.521], [-2.328, 1.33, 25.523], [-4.83, 2.749, 25.519], [-2.325, 4.167, 25.518], [-19.865, 5.584, 25.529], [-19.865, 2.746, 25.522]]}, "structure_relaxed_in_r2scan": {"lattice_angstrom": [[0.0, 5.671, 0.0], [-20.049, 0.0, 0.0], [4.415, -1.453, 45.531]], "species": ["B", "B", "B", "B", "B", "B", "B", "B", "B", "B", "B", "B", "B", "B", "B", "B", "B", "B", "B", "B", "B", "B", "B", "B", "B", "B", "B", "B", "B", "B", "B", "B", "Re", "Re", "Re", "Re", "Re", "Re", "Re", "Re", "Re", "Re", "Re", "Re", "Re", "Re", "Re", "Re", "As", "As", "As", "As", "As", "As", "Ga", "Ga", "Ga", "Ga", "Ga", "Ga", "Ga", "Ga", "Ga", "As", "As", "Ga", "As", "As", "As", "As", "As", "As", "As", "As", "Ga", "Ga", "Ga", "Ga", "Ga", "Ga", "Ga", "Ga", "Ga", "Ga", "As", "As", "As", "As", "As", "Ga", "As", "Ga", "As", "Ga", "As", "Ga", "As", "Ga", "As", "Ga", "As", "Ga", "As", "Ga", "As", "Ga", "As", "Ga", "As", "Ga", "As", "Ga", "As", "Ga", "As", "Ga", "As", "Ga", "As", "Ga", "As", "Ga", "As", "Ga", "As", "Ga", "As", "Ga", "As", "Ga", "As", "Ga", "As", "Ga", "As", "Ga", "As", "Ga", "As", "Ga", "As", "Ga", "As", "Ga", "As", "Ga", "As", "Ga", "As", "Ga", "As", "Ga", "As", "Ga", "As", "Ga", "As", "Ga", "As", "As", "As", "As", "As", "As", "Ga", "Ga", "Ga", "Ga", "Ga", "Ga", "Ga", "As", "Ga", "As", "Ga", "Ga", "As", "As", "As", "Ga", "Ga", "Ga", "Ga", "Ga", "Ga", "As", "As", "As", "As", "As", "Re", "Re", "Re", "Re", "Re", "Re", "Re", "Re", "Re", "Re", "Re", "Re", "Re", "Re", "Re", "Re", "B", "B", "B", "B", "B", "B", "B", "B", "B", "B", "B", "B", "B", "B", "B", "B", "B", "B", "B", "B", "B", "B", "B", "B", "B", "B", "B", "B", "B", "B", "B", "B", "Re", "Re", "Re", "Re", "Re", "Re", "Re", "Re", "Re", "Re", "Re", "Re", "Re", "Re", "Re", "Re", "B", "B", "B", "B", "B", "B", "B", "B", "B", "B", "B", "B", "B", "B", "B", "B", "B", "B", "B", "B", "B", "B", "B", "B", "B", "B", "B", "B", "B", "B", "B", "B", "Re", "Re", "Re", "Re", "Re", "Re", "Re", "Re", "Re", "Re", "Re", "Re", "Re", "Re", "Re", "Re", "B", "B", "B", "B", "B", "B", "B", "B", "B", "B", "B", "B", "B", "B", "B", "B", "B", "B", "B", "B", "B", "B", "B", "B", "B", "B", "B", "B", "B", "B", "B", "B", "Re", "Re", "Re", "Re", "Re", "Re", "Re", "Re", "Re", "Re", "Re", "Re", "Re", "Re", "Re", "Re"], "cartesian_positions_angstrom": [[-13.4, 2.779, -18.491], [-15.914, 4.208, -18.478], [-18.434, 2.782, -18.492], [-5.89, 4.191, -18.509], [-0.876, 4.188, -18.495], [-10.901, 4.188, -18.498], [-0.877, 1.344, -18.487], [-10.909, 1.341, -18.491], [-18.421, 5.611, -18.469], [-3.379, 5.609, -18.496], [-8.399, 5.611, -18.496], [-13.404, 5.624, -18.48], [-5.895, 1.36, -18.509], [-8.399, 2.782, -18.481], [-3.386, 2.784, -18.481], [-15.916, 1.364, -18.461], [-14.252, 4.219, -17.803], [-16.785, 2.783, -17.768], [-1.725, 5.594, -17.779], [-19.275, 4.196, -17.764], [-11.746, 2.759, -17.775], [-11.759, 5.594, -17.757], [-9.247, 4.199, -17.76], [-19.274, 1.356, -17.749], [-9.254, 1.367, -17.759], [-14.256, 1.373, -17.742], [-1.726, 2.759, -17.758], [-6.744, 5.609, -17.776], [-4.234, 4.196, -17.761], [-4.225, 1.359, -17.771], [-6.737, 2.778, -17.761], [-16.763, 5.618, -17.726], [-15.852, 4.134, -16.342], [-13.405, 2.841, -16.338], [-18.406, 2.775, -16.346], [-5.899, 4.195, -16.349], [-3.388, 5.633, -16.345], [-8.404, 5.639, -16.347], [-0.88, 1.308, -16.307], [-10.903, 1.329, -16.307], [-0.89, 4.167, -16.322], [-18.401, 5.62, -16.302], [-10.902, 4.138, -16.313], [-13.431, 5.601, -16.305], [-5.916, 1.349, -16.321], [-8.416, 2.762, -16.211], [-3.393, 2.785, -16.201], [-15.942, 1.433, -16.21], [-1.586, 2.702, -14.4], [-10.248, 2.679, -14.369], [-4.354, 1.376, -14.318], [-17.839, 1.653, -14.218], [-14.11, 1.54, -14.347], [-7.406, 1.392, -14.293], [-20.171, 5.448, -14.244], [-11.729, 5.443, -14.268], [-4.463, 4.406, -14.246], [-7.388, 4.405, -14.252], [-16.441, 5.258, -14.216], [-6.024, 2.506, -11.991], [-14.019, 2.871, -12.165], [-18.033, 2.871, -11.992], [-1.913, 2.99, -11.951], [-12.056, 4.416, -12.037], [-16.04, 4.297, -12.03], [-10.044, 3.019, -11.925], [-19.972, 4.425, -11.994], [-4.085, 4.066, -11.894], [-7.893, 4.125, -11.895], [-10.038, 1.404, -10.073], [-1.96, 1.402, -10.07], [-14.038, 1.512, -10.069], [-18.014, 1.468, -9.987], [-5.994, 1.303, -9.915], [-8.013, 5.655, -9.999], [-3.978, 5.64, -10.025], [-16.011, 5.73, -10.022], [-19.983, 5.722, -9.95], [-12.084, 5.731, -9.994], [-1.992, 2.809, -8.036], [-10.032, 2.814, -8.039], [-6.003, 2.853, -8.011], [-18.014, 2.874, -7.988], [-14.034, 2.86, -8.014], [0.008, 4.246, -8.006], [-12.027, 4.265, -8.026], [-3.975, 4.24, -8.013], [-8.037, 4.232, -8.009], [-16.02, 4.291, -8.024], [-12.029, 0.0, -6.015], [-14.034, 1.418, -6.015], [-8.019, 0.0, -6.015], [-10.024, 1.418, -6.015], [-4.01, 0.0, -6.015], [-6.015, 1.418, -6.015], [0.0, 0.0, -6.015], [-2.005, 1.418, -6.015], [-16.039, 0.0, -6.015], [-18.044, 1.418, -6.015], [-10.024, 2.835, -4.01], [-12.029, 4.253, -4.01], [-6.015, 2.835, -4.01], [-8.019, 4.253, -4.01], [-2.005, 2.835, -4.01], [-4.01, 4.253, -4.01], [-18.044, 2.835, -4.01], [0.0, 4.253, -4.01], [-14.034, 2.835, -4.01], [-16.039, 4.253, -4.01], [-8.019, 0.0, -2.005], [-10.024, 1.418, -2.005], [-4.01, 0.0, -2.005], [-6.015, 1.418, -2.005], [0.0, 0.0, -2.005], [-2.005, 1.418, -2.005], [-16.039, 0.0, -2.005], [-18.044, 1.418, -2.005], [-12.029, 0.0, -2.005], [-14.034, 1.418, -2.005], [-6.015, 2.835, 0.0], [-8.019, 4.253, 0.0], [-2.005, 2.835, 0.0], [-4.01, 4.253, 0.0], [-18.044, 2.835, 0.0], [0.0, 4.253, 0.0], [-14.034, 2.835, 0.0], [-16.039, 4.253, 0.0], [-10.024, 2.835, 0.0], [-12.029, 4.253, 0.0], [-4.01, 0.0, 2.005], [-6.015, 1.418, 2.005], [0.0, 0.0, 2.005], [-2.005, 1.418, 2.005], [-16.039, 0.0, 2.005], [-18.044, 1.418, 2.005], [-12.029, 0.0, 2.005], [-14.034, 1.418, 2.005], [-8.019, 0.0, 2.005], [-10.024, 1.418, 2.005], [-2.005, 2.835, 4.01], [-4.01, 4.253, 4.01], [-18.044, 2.835, 4.01], [0.0, 4.253, 4.01], [-14.034, 2.835, 4.01], [-16.039, 4.253, 4.01], [-10.024, 2.835, 4.01], [-12.029, 4.253, 4.01], [-6.015, 2.835, 4.01], [-8.019, 4.253, 4.01], [0.0, 0.0, 6.015], [-2.005, 1.418, 6.015], [-16.039, 0.0, 6.015], [-18.044, 1.418, 6.015], [-12.029, 0.0, 6.015], [-14.034, 1.418, 6.015], [-8.019, 0.0, 6.015], [-10.024, 1.418, 6.015], [-4.01, 0.0, 6.015], [-6.015, 1.418, 6.015], [-4.009, 4.128, 7.913], [-8.052, 4.239, 7.997], [-16.015, 4.282, 8.019], [-12.044, 4.335, 8.072], [-20.017, 4.251, 8.053], [-10.088, 2.881, 7.981], [-17.997, 2.883, 7.97], [-6.043, 2.82, 8.016], [-14.006, 2.865, 8.018], [-1.982, 2.825, 8.016], [-4.017, 5.437, 9.907], [-8.066, 5.705, 9.934], [-5.955, 1.267, 9.896], [-19.986, 5.813, 9.952], [-2.079, 1.274, 9.903], [-11.974, 5.73, 10.155], [-16.04, 5.696, 10.027], [-17.995, 1.566, 10.007], [-14.033, 1.438, 10.047], [-10.012, 1.584, 10.018], [-8.378, 5.286, 12.244], [-14.286, 2.498, 12.209], [-5.547, 1.525, 12.271], [-2.58, 1.566, 12.247], [-9.592, 2.62, 12.246], [-18.22, 2.58, 12.252], [-5.648, 4.231, 12.307], [-12.098, 4.309, 12.336], [-15.919, 4.425, 12.234], [-2.499, 4.204, 12.316], [-19.73, 5.505, 12.403], [-14.008, 4.244, 14.241], [-1.5, 5.592, 14.205], [-4.03, 4.164, 14.322], [-11.494, 2.712, 14.327], [-6.499, 5.577, 14.316], [-16.478, 2.751, 14.313], [-6.503, 2.771, 14.36], [-19.021, 1.3, 14.325], [-19.015, 4.113, 14.31], [-1.49, 2.774, 14.353], [-16.48, 5.58, 14.352], [-8.991, 1.26, 14.33], [-9.016, 4.112, 14.363], [-3.995, 1.334, 14.357], [-11.457, 5.637, 14.347], [-13.955, 1.24, 14.343], [-12.338, 4.158, 15.752], [-2.33, 4.166, 15.771], [-4.84, 2.744, 15.789], [-14.851, 2.743, 15.737], [-7.351, 4.167, 15.792], [-2.33, 1.33, 15.765], [-4.837, 5.586, 15.782], [-19.869, 5.56, 15.755], [-17.366, 4.153, 15.756], [-9.844, 2.707, 15.787], [-17.368, 1.327, 15.772], [-7.339, 1.328, 15.795], [-14.882, 5.573, 15.791], [-12.347, 1.336, 15.802], [-19.871, 2.727, 15.775], [-9.829, 5.55, 15.813], [-13.997, 4.159, 16.478], [-1.481, 5.588, 16.484], [-3.99, 4.165, 16.518], [-11.496, 2.741, 16.496], [-6.492, 5.585, 16.512], [-6.495, 2.74, 16.52], [-1.474, 2.745, 16.499], [-16.51, 2.741, 16.482], [-8.986, 1.309, 16.517], [-19.019, 1.32, 16.495], [-19.02, 4.146, 16.491], [-16.528, 5.58, 16.503], [-3.982, 1.326, 16.518], [-9.0, 4.136, 16.522], [-14.0, 1.335, 16.489], [-11.49, 5.571, 16.504], [-17.363, 1.329, 18.026], [-17.363, 4.155, 18.011], [-14.858, 5.573, 18.01], [-12.346, 1.325, 18.034], [-14.844, 2.744, 17.994], [-12.35, 4.16, 17.999], [-9.83, 5.568, 18.045], [-7.337, 1.32, 18.038], [-9.85, 2.729, 18.03], [-7.339, 4.164, 18.029], [-4.837, 5.576, 18.022], [-2.319, 1.322, 18.016], [-4.835, 2.746, 18.03], [-2.327, 4.167, 17.992], [-19.877, 5.574, 17.985], [-19.858, 2.739, 18.03], [-19.02, 1.324, 19.551], [-19.022, 4.158, 19.551], [-16.516, 5.578, 19.551], [-14.007, 1.324, 19.55], [-16.514, 2.744, 19.549], [-14.009, 4.161, 19.553], [-11.501, 5.576, 19.559], [-8.996, 1.319, 19.572], [-11.506, 2.739, 19.555], [-8.999, 4.155, 19.566], [-6.493, 5.577, 19.571], [-3.988, 1.325, 19.56], [-6.492, 2.741, 19.568], [-3.991, 4.161, 19.563], [-1.483, 5.579, 19.554], [-1.478, 2.742, 19.548], [-17.365, 1.325, 20.256], [-17.365, 4.16, 20.255], [-14.86, 5.577, 20.254], [-12.353, 1.322, 20.265], [-14.857, 2.741, 20.246], [-12.351, 4.161, 20.249], [-9.846, 5.574, 20.27], [-7.34, 1.323, 20.272], [-9.848, 2.738, 20.27], [-7.341, 4.158, 20.27], [-4.834, 5.577, 20.262], [-2.328, 1.326, 20.254], [-4.833, 2.743, 20.267], [-2.328, 4.16, 20.246], [-19.872, 5.576, 20.245], [-19.868, 2.741, 20.259], [-19.024, 1.319, 21.77], [-19.024, 4.165, 21.768], [-16.524, 5.579, 21.769], [-14.016, 1.326, 21.77], [-16.516, 2.739, 21.766], [-14.007, 4.158, 21.769], [-11.505, 5.572, 21.781], [-9.002, 1.32, 21.781], [-11.513, 2.748, 21.773], [-9.006, 4.162, 21.782], [-6.496, 5.574, 21.778], [-3.988, 1.323, 21.776], [-6.495, 2.743, 21.779], [-3.988, 4.16, 21.772], [-1.481, 5.577, 21.765], [-1.482, 2.743, 21.767], [-17.364, 1.321, 23.294], [-17.362, 4.158, 23.282], [-14.86, 5.578, 23.285], [-12.354, 1.325, 23.288], [-14.858, 2.742, 23.283], [-12.353, 4.162, 23.299], [-9.848, 5.58, 23.304], [-7.338, 1.323, 23.29], [-9.846, 2.742, 23.29], [-7.341, 4.158, 23.298], [-4.833, 5.575, 23.293], [-2.326, 1.324, 23.286], [-4.833, 2.743, 23.293], [-2.327, 4.16, 23.282], [-19.87, 5.576, 23.295], [-19.869, 2.743, 23.284], [-19.024, 1.324, 23.985], [-19.019, 4.159, 23.99], [-16.514, 5.574, 23.986], [-14.011, 1.324, 23.99], [-16.513, 2.74, 23.985], [-14.01, 4.162, 23.99], [-11.508, 5.58, 23.995], [-8.996, 1.326, 23.997], [-11.503, 2.744, 24.0], [-9.0, 4.161, 23.999], [-6.49, 5.576, 23.992], [-3.987, 1.324, 23.978], [-6.491, 2.739, 23.99], [-3.984, 4.159, 23.99], [-1.483, 5.577, 23.981], [-1.481, 2.742, 23.985], [-17.368, 1.318, 25.547], [-17.348, 4.157, 25.506], [-14.853, 5.573, 25.528], [-12.355, 1.324, 25.529], [-14.854, 2.747, 25.512], [-12.344, 4.165, 25.547], [-9.852, 5.583, 25.553], [-7.329, 1.318, 25.519], [-9.837, 2.75, 25.51], [-7.343, 4.153, 25.532], [-4.828, 5.586, 25.54], [-2.332, 1.321, 25.531], [-4.826, 2.733, 25.533], [-2.324, 4.162, 25.516], [-19.867, 5.582, 25.542], [-19.862, 2.736, 25.522]]}}], "notes_on_the_results": {"notes": ["the search could add or remove atoms at the chemical potentials given, as if from a reservoir, and the interface energy includes what that gained; had the two crystals been their only source, with pure elements left over, the same cells would give 3.45 J/m², or less if those elements reacted in turn", "the calculated gap is 0.2 to 0.4 eV narrower than the measured one"]}, "run_times": ["structure search with the learned potential PET-MAD, 3 runs (228 to 350 atoms): 1,195 to 1,651 s each on 16 vCPUs (Intel Xeon).", "r²SCAN relaxation in our DFT code (350 atoms): 915 s on 60 vCPUs (AMD EPYC).", "r²SCAN single point in our DFT code (350 atoms): 1,587 s on 60 vCPUs (AMD EPYC)."]}